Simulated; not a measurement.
{"formula": "Sr2Bi2O5", "space_group": "P2_1/m", "property": "band gap under pressure", "method": {"name": "r²SCAN, from cells of slightly less and more volume with the shape and atoms relaxed, at 0 K", "program": "dft", "known_error": "In our tests of r²SCAN on nine mostly stiff crystals without moments, the gap's dE/d ln V was on average 1.0 eV from the measured one and its dE/dP 7 meV per GPa, though a soft crystal's error per GPa can be many times that."}, "notes": ["The slopes leave out spin–orbit coupling, which can change them."], "caution": "Some of these results are doubtful; see the notes after them.", "values": {"gap_slope_with_pressure_meV_per_GPa": -16.0, "gap_slope_with_log_volume_eV": 0.75, "least_direct_gap_slope_with_log_volume_eV": 0.53, "hydrostatic_bulk_modulus_GPa": 46.5}, "structure": {"cell": {"a": 7.433, "b": 6.186, "c": 7.666, "beta": 104.49}, "sites": [["Sr", "2e", 0.1058, 0.25, 0.1495], ["Sr", "2e", 0.1325, 0.25, 0.6579], ["Bi", "2e", 0.617, 0.25, 0.0364], ["Bi", "2e", 0.6333, 0.25, 0.5256], ["O", "2e", 0.5162, 0.25, 0.7518], ["O", "4f", 0.1719, 0.5106, 0.4091], ["O", "4f", 0.1865, 0.5106, 0.9276]], "relaxed_in": "r²SCAN", "starting_structure": "a calculated one from the Materials Project"}, "ground_state": {"method": "r²SCAN", "program": "dft", "energy_above_hull_meV_per_atom": 0, "band_gap_eV": 2.68, "band_gap_with_spin_orbit_eV": 2.62, "magnetic_order": "none"}, "notes_on_the_results": {"notes": ["With 2% less and more volume (steps of 0.02 in ln V), and the shape and atoms relaxed, the pressure changes by +0.99 and −0.86 GPa, which is a bulk modulus of 46.5 GPa. Each 1% of volume changes a by 0.56%, b by 0.13% and c by 0.29%, and the angles too.", "The r²SCAN gap changes by −14 meV when squeezed and by +16 meV when stretched, so dE/d ln V is 0.75 eV and dE/dP is −16.0 meV per GPa.", "The least direct gap changes by −11 meV when squeezed and by +11 meV when stretched, so its dE/d ln V is 0.53 eV and its dE/dP is −11.4 meV per GPa.", "A slope of under 1 eV in the volume is within the method's error, so even its sign is unsure.", "The remaining notes are on the crystal's structure and ground state.", "Without spin–orbit coupling, a wide gap in r²SCAN of an oxide of Bi is typically within about 10% of the measured edge of absorption."]}, "run_times": {"this_property": ["r²SCAN relaxation in a fixed cell, 9 runs (18 atoms, 120 k-points): from 15 s (3 steps) to 31 s (5 steps) on 16 vCPUs (AMD EPYC), summing to 3.3 min.", "r²SCAN single point with band energies, 3 runs (18 atoms, 24 k-points): from 8 s (bands at 52 k-points) to 16 s (bands at 59 k-points) on 16 vCPUs (AMD EPYC), summing to 35 s.", "Together these used 63 vCPU-minutes."]}}